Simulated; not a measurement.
{"formula": "Cs2MnVBr6", "space_group": "Fm-3m", "property": "orbital make-up of the electronic states", "method": {"name": "r²SCAN+U+rVV10 (U = 1.7 eV on Mn and 1 eV on V), with Löwdin's projections of the states", "program": "our DFT code", "known_error": "In our tests on eleven compounds of Cr to Ni, VASP's U, which acts on other orbitals than our DFT code's, gave the d states 1 to 9 points more of the valence edge, in one made the lowest empty state another band's, and moved the d states' centre up by up to 0.4 eV and the anion's p down by up to 0.6 in the five where those were compared, while another choice of orbitals often changes a share by 10 to 60% of itself."}, "notes": ["Our DFT code projects the states on free atoms' orbitals, made orthogonal by Löwdin's method, and our own script averages over energy, so counts and shares are approximate.", "A shell's centre is the mean energy of the middle 80% of its filled states, over all its element's atoms, and its marks are the means around their 10% and 90% points. Its count includes its share of the bonds, so a formally empty shell has one too.", "Energies are from the valence-band top, and states are counted down to −12 eV, or −17 for Cs 5p, V 3d and Br 4p. A shell may have gaps between its marks, so its centre is a mean and needn't be a level. Weight in a distant band can pull a mark far out, and the centre too.", "The U lowers the filled states of the shell that it acts on and raises the empty ones, so these figures depend on its size.", "The shares of the highest filled and the lowest empty state are means over any states that are degenerate with them. Those within 0.3 eV can differ, since a flatter band nearby can outweigh that state.", "The rest of the states lies in shells that aren't named, such as most elements' outer s, or in no orbital, as between the atoms. Most metals' empty p shells aren't projected on, so their neighbours' counts and shares take in part of that weight.", "The empty d shell of Cs isn't projected on, so the other atoms' shares take in part of that weight.", "These states are calculated without spin–orbit coupling, which would split Br 4p and Cs 5p.", "The remaining notes are on the crystal's structure and ground state.", "In our tests on five chlorides and bromides, the gap in r²SCAN with a U was up to 1.5 eV too narrow.", "r²SCAN+U+rVV10 can choose the wrong magnetic order, or give one to a crystal that really has none."], "values": {"filled_shells": {"Cs 5p": {"electrons_per_atom": 6.0, "centre_eV": -7.52, "lower_mark_eV": -7.6, "upper_mark_eV": -7.3}, "Mn 3d": {"electrons_per_atom": 5.2, "centre_eV": -4.26, "lower_mark_eV": -5.0, "upper_mark_eV": -2.1}, "V 3d": {"electrons_per_atom": 3.6, "centre_eV": -0.86, "lower_mark_eV": -3.3, "upper_mark_eV": -0.1}, "Br 4p": {"electrons_per_atom": 5.6, "centre_eV": -2.53, "lower_mark_eV": -4.3, "upper_mark_eV": -1.4}}, "shares_within_0.3_eV_of_the_valence_band_top_percent": {"V 3d": 81, "Br 4p": 18, "the rest": 1}, "shares_within_0.3_eV_of_the_conduction_band_bottom_percent": {"V 3d": 67, "Br 4p": 3, "the rest": 29}, "shares_of_the_highest_filled_state_percent": {"V 3d": 77, "Br 4p": 23}, "shares_of_the_lowest_empty_state_percent": {"V 3d": 68, "the rest": 31}, "other_spins_edge_below_the_valence_band_top_eV": 1.09, "other_spins_edge_above_the_conduction_band_bottom_eV": 0.85, "top_and_bottom_have_opposite_spins": false}, "structure": {"cell": {"a": 10.689}, "sites": [["Cs", "8c", 0.25, 0.25, 0.25], ["Mn", "4a", 0, 0, 0], ["V", "4b", 0.5, 0.5, 0.5], ["Br", "24e", 0.2509, 0, 0]], "relaxed_in": "r²SCAN+U+rVV10 (U = 1.7 eV on Mn and 1 eV on V)", "starting_structure": "a calculated one from the Alexandria database"}, "ground_state": {"method": "r²SCAN+U+rVV10", "program": "our DFT code", "energy_above_hull_meV_per_atom": 47, "magnetic_order": "ferromagnetic"}, "notes_on_the_results": {"notes": ["The highest energy at which Cs 5p holds most of the states is −7.40 eV, and the next band begins 1.60 eV above that."]}, "run_times": {"this_property": ["Our DFT code, r²SCAN+U+rVV10 single point with density of states (10 atoms, 4×4×4 k-mesh, 9×9×9 k-mesh for the density of states, spin-polarised): 16 s on 16 vCPUs (Intel Xeon)."]}}